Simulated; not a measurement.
{"formula": "Ta6W5Mo", "space_group": "Immm", "property": "orbital make-up of the electronic states", "method": {"name": "r²SCAN, with Löwdin's projections of the states", "program": "our DFT code", "known_error": "In our tests on 61 crystals, our DFT code and VASP agreed within 0.05 eV on a centre and 1 point on a share nine times in ten, but another choice of orbitals often changes a share by 10 to 60% of itself, and typically moves a centre by 0.1 eV, or by 0.3 for an early metal's d and 0.7 for a metal's p."}, "notes": ["Our DFT code projects the states on free atoms' orbitals, made orthogonal by Löwdin's method, and our own script averages over energy, so counts and shares are approximate.", "A shell's centre is the mean energy of the middle 80% of its filled states, over all its element's atoms, and its marks are the means around their 10% and 90% points. Its count includes its share of the bonds, so a formally empty shell has one too.", "Energies are from the Fermi level, and states are counted down to −17 eV. A shell may have gaps between its marks, so its centre is a mean and needn't be a level. Weight in a distant band can pull a mark far out, and the centre too.", "Densities of states are of both spins, and are converged to about 5%, except beside narrow peaks and in dips. Those at the Fermi level are averaged over about 0.1 eV, so beside a steep edge they take in its tail.", "The rest of the states lies in shells that aren't named, such as most elements' outer s, or in no orbital, as between the atoms. Most metals' empty p shells aren't projected on, so their neighbours' counts and shares take in part of that weight.", "These states are calculated without spin–orbit coupling, which would split Ta 5d and W 5d."], "structure": {"cell": {"a": 4.56, "b": 6.448, "c": 13.679}, "sites": [["Ta", "4g", 0, 0.251, 0], ["Ta", "8l", 0, 0.2495, 0.3337], ["W", "2b", 0, 0.5, 0.5], ["W", "4i", 0, 0, 0.1665], ["W", "4j", 0.5, 0, 0.3325], ["Mo", "2c", 0.5, 0.5, 0]], "relaxed_in": "r²SCAN", "starting_structure": "a calculated one from the Alexandria database"}, "values": {"filled_shells": {"Ta 5d": {"electrons_per_atom": 4.0, "centre_eV": -2.11, "lower_mark_eV": -4.3, "upper_mark_eV": -0.5}, "W 5d": {"electrons_per_atom": 5.0, "centre_eV": -2.02, "lower_mark_eV": -4.1, "upper_mark_eV": -0.5}, "Mo 4d": {"electrons_per_atom": 5.3, "centre_eV": -1.97, "lower_mark_eV": -4.1, "upper_mark_eV": -0.5}}, "states_at_the_fermi_level_per_eV_per_atom": 0.75, "mean_states_per_eV_per_atom_in_ranges_from_the_fermi_level": {"−1.5 to 0 eV": 1.28, "−0.3 to 0 eV": 0.92, "0 to 0.3 eV": 0.53, "0 to 1.5 eV": 0.39}, "shares_at_the_fermi_level_percent": {"W 5d": 44, "Ta 5d": 33, "Mo 4d": 8, "the rest": 15}, "states_at_the_fermi_level_per_eV_per_atom_of_its_element": {"Ta 5d": 0.5, "W 5d": 0.79, "Mo 4d": 0.72}}, "ground_state": {"method": "r²SCAN", "program": "our DFT code", "energy_above_hull_meV_per_atom": 10, "magnetic_order": "none"}, "notes_on_the_results": {"notes": ["Within 1.5 eV of the Fermi level the density of states, per eV and atom and averaged over about 0.1 eV, is highest (1.74) at −0.75 eV. It stays above half of that from −2.33 to −0.08 eV, which reaches beyond those 1.5 eV. Within 1.5 eV of the Fermi level it is lowest (0.22) at +1.45 eV."]}, "run_times": {"this_property": ["Our DFT code, r²SCAN single point with density of states (12 atoms, 8×8×8 k-mesh, 15×15×15 k-mesh for the density of states): 61 s on 16 vCPUs (AMD EPYC)."]}}